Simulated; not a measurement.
{"fragment": "CHCHCHCH", "formula": "C4H4", "face": "HfN(100)", "about": "Part of a network of reactions for the thermal atomic layer deposition of HfN on itself. The slab was cut from the crystal at rev-vdW-DF2's lattice (a = 4.529 Å), and is 6.9 Å thick, with its lowest 50% of atoms held and Hf and N outermost. In rev-vdW-DF2 it had the lowest surface energy of 6 endings with the film's own formula, of 6 low-index faces that aren't polar, each in its smallest cell. In rev-vdW-DF2's tests of this slab with Cl, CO and an adatom, a finer k-mesh than the energies' moved an energy of adsorption by up to 0.02 eV (1.1%), a wider cell (where the site was the same) by 0.01 eV (0.6%), and more held layers by 0.07 eV (3.0%), where the percentages are of those energies' mean size. Its low work function can bring the program's warning of density in the vacuum, but 7.5 Å more vacuum moved the energies of NH₃, NH₂ and Br by at most 0.001 eV (0.1% of their binding). Vibrations are taken on a rigid slab, so by the reduced mass the stretch of a bond to one of its N, other than H's, can be a quarter or more too low.", "method": "Plane-wave PAW DFT. rev-vdW-DF2 made the structures and vibrations, from starts that learned potentials proposed, and r²SCAN+rVV10, optB88-vdW and RPBE are single points on those structures. optB88-vdW is close kin to rev-vdW-DF2, so their agreement shows little, and RPBE has no dispersion, so it binds large fragments too weakly. A star marks what is adsorbed. Each fragment is alone in its cell on a clean face, where a film that grows is crowded and rough. Energies are electronic, with no zero-point energy unless they say so. The slab is Hf40N40, with its lowest 40 atoms held, in a cell of 1.03 nm² by 25 Å, with a dipole correction. Its k-mesh is 2×2 shifted for structures and 3×3 for energies, which are extrapolated from a Gaussian smearing of 0.2 eV. Each energy had a search for lower electronic states. rev-vdW-DF2's also tested for a magnet, and the other methods have spin only where it found one. Free molecules and solids were relaxed in rev-vdW-DF2 too, in cells and meshes of their own, and each method has one cutoff for them and the slab. Atoms count as bonded within 1.22 times the sum of their covalent radii plus 0.1 Å, and hollows of different stacking aren't told apart. Wavenumbers are with the slab held still, so by the reduced mass the stretch of a bond to one of its atoms is too low, by up to about half where that atom is much the lighter.", "search": "The learned potential PET-MAD relaxed 112 starts, which were made by docking it at random sites. It then tried 64 changes to the lowest. Another learned potential relaxed 144 more starts. DFT relaxed 3 of the proposed structures.", "known_errors": ["Against 9 binding energies of H, O and small molecules on Ru, Rh and Ir, derived from measurements, the mean absolute error was 0.33 eV (29% of the mean size) in rev-vdW-DF2, 0.49 (43%) in r²SCAN+rVV10, 0.33 (29%) in optB88-vdW and 0.29 (25%) in RPBE. In rev-vdW-DF2, all of them were too strong. RPBE's error is mostly that of NH₃ and two alkanes, which it binds too weakly or not at all. In rev-vdW-DF2, 7 differences between them of over 0.2 eV (0.61 on average) were 25% off, and 100% had the right sign. So rev-vdW-DF2 missed our pass mark (0.2 eV and 25%, with differences under 50% off and 85% right in sign). Trends between faces are barely tested. No measured case had a halogen, a precursor or a large ligand, or was on Mo or a compound.", "A random 75 early fragments were searched again, about three times as hard and from another seed. In rev-vdW-DF2 that found a state over 0.1 eV lower (3% of a mean formation energy) in 6 of them, by at most 0.8 eV. The larger ones among them had had about 50 to 65 starts on PET-MAD, where later ones have 112."], "first_starts_that_became_something_else_on_PET-MAD": {"cyclo[CH(CH)CHCH]*": 1}, "formation_energy_eV": {"reaction": "4 CH4(g) → CHCHCHCH* + 6 H2(g)", "rev-vdW-DF2": 4.14, "r²SCAN+rVV10": 4.18, "optB88-vdW": 3.86, "RPBE": 5.34, "range": "1.48 eV, 34% of their mean size (0.32 eV without RPBE)", "signs": "agree"}, "in_rev-vdW-DF2": {"bonded": "C to 2 Hf (×2); C to 1 Hf (×2)", "bonds_to_the_slab_Å": {"C1–Hf(s)": [2.28, 2.52], "C3–Hf(s)": [2.69], "C5–Hf(s)": [2.69], "C7–Hf(s)": [2.28, 2.52]}, "own_bonds_Å": {"C1–H2": 1.11, "C1–C3": 1.41, "C3–H4": 1.1, "C3–C5": 1.45, "C5–H6": 1.1, "C5–C7": 1.41, "C7–H8": 1.11}, "bader_charge_e": -1.64, "bader_charges_e": {"C1": -0.59, "H2": -0.04, "C3": -0.17, "H4": -0.02, "C5": -0.17, "H6": -0.02, "C7": -0.59, "H8": -0.04}, "work_function_eV": {"clean": 2.87, "with_it": 3.43}, "d_band_centre_of_the_bonded_atoms_when_clean_eV": 1.44, "largest_move_of_a_slab_atom_Å": 0.25, "wavenumbers_cm-1": "162 174 222 285 360 365 450 488 688 710 777 884 910 923 1138 1163 1247 1295 1392 1429 2883 2884 2933 2958", "poses_and_their_eV_above_it_on_the_structures_mesh": [["C to 2 Hf (×2); C to 1 Hf (×2)", 0.0], ["C to 1 Hf (×2)", 0.36], ["C to 2 Hf (×2)", 0.58]], "structure_Å": "C1 0.00 0.00 1.91; H2 0.49 -0.91 2.31; C3 0.59 1.15 2.47; H4 1.44 1.00 3.15; C5 0.13 2.52 2.47; H6 0.73 3.15 3.15; C7 -1.03 3.09 1.91; H8 -1.18 4.11 2.31; Hf(s) -1.33 -0.40 0.10; Hf(s) 1.58 0.57 0.04; Hf(s) 0.58 3.57 0.04; Hf(s) -2.33 2.62 0.10"}, "run_times": ["a search for a fragment's poses with the learned potential PET-MAD (88 atoms): 528 s on 16 vCPUs (AMD EPYC).", "relaxations with a learned potential, and not DFT (88 atoms): 26 s on one shared H100.", "rev-vdW-DF2 relaxation of a slab, 4 runs (80 to 88 atoms): 41 to 177 s each on 16 vCPUs (AMD EPYC).", "rev-vdW-DF2 single point on a slab, with a search for lower electronic states, 3 runs (80 to 88 atoms): 50 to 641 s each on 16 vCPUs (AMD EPYC, Intel Xeon).", "r²SCAN+rVV10 single point on a slab, with a search for lower electronic states, 2 runs (80 to 88 atoms): 185 to 267 s each on 16 vCPUs (AMD EPYC).", "optB88-vdW single point on a slab, with a search for lower electronic states, 2 runs (80 to 88 atoms): 65 to 68 s each on 16 vCPUs (AMD EPYC).", "RPBE single point on a slab, with a search for lower electronic states, 2 runs (80 to 88 atoms): 60 to 151 s each on 16 vCPUs (AMD EPYC, Intel Xeon).", "rev-vdW-DF2 force constants of an adsorbate by finite differences in the DFT code, 2 runs (88 atoms): 550 to 674 s each on 16 vCPUs (AMD EPYC)."]}